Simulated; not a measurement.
{"material": "amorphous SiO₂/largely crystalline HfO₂ with an oxide layer of 75% Lu and 25% La", "family": "dipole layers between amorphous silica and largely crystalline hafnia", "design": {"dopant": "La", "codopant": "Lu", "share": 75}, "added_cations_1e14_per_cm2": {"La": 1.81, "Lu": 5.44}, "method": "Learned potentials made this structure. NEP89 quenched the two films, and PET-MAD relaxed them, and then, with every mass set to 25 u, melted the middle of the stack at 5000 K, held it at 3200 K for 4.5 ps, cooled it to 1400 K in 9 ps and then to 100 K, and relaxed it. r²SCAN at 500 eV (PAW, Γ point, dipole correction) then relaxed it for up to 12 steps, towards 0.12 eV/Å. Atoms tagged 0 stayed where the potentials put them, and those tagged 2 moved as one body. The undoped stacks' and crystalline oxides' values were calculated beforehand in the DFT code, with the same PAW files. A threshold shift is the vacuum step of a blank, which is the same stack with a layer of HfO₂, less this stack's.", "check_against_measurements": "This method missed its check: for six elements, differences between mean shifts were 0.32 V off, where 0.25 was allowed and predicting no change gives 0.44. That supports a large change's direction, and not its size. The other quantities are unchecked. No measured shift was compared for Lu.", "limits": "There is no silicon channel, gate metal or fixed charge, and the layer was put at the interface by hand. The potentials have no explicit long-range electrostatics. PET-MAD's energies favour large dipoles more than r²SCAN's do, so it probably exaggerates differences between layers. The slab's free faces can set its gap. The melt's height is fixed by an assumed volume for each oxide, which the added thickness mostly repeats.", "note": "This is one small glass. Its step scatters from glass to glass by 0.6 to 1.2 V, depending on the layer, so only the mean of many is a prediction. A state's shares are as the DFT code divides it among the atoms, and another division would give other shares.", "zero_of_the_shifts": "The blank only adds HfO₂ to HfO₂, which should shift nothing, yet its vacuum step lies 0.26 ± 0.05 V from that of the stack with no layer, for an unknown cause. So the zero of these shifts is unsure by about that much, and those from the blank were mostly more negative than the measured ones.", "threshold_shift_of_all_cells_V": {"mean": -0.294, "standard_error": 0.073, "cells": 128, "mean_from_the_stack_with_no_layer": -0.029}, "r2SCAN": {"vacuum_step_hafnia_less_silica_eV": -0.79, "slab_gap_eV": 4.003, "highest_filled_state_shares": {"O": 0.94, "Si": 0.0, "Hf": 0.05, "Lu": 0.01, "La": 0.0}, "lowest_empty_state_shares": {"O": 0.52, "Si": 0.05, "Hf": 0.13, "Lu": 0.08, "La": 0.21}, "threshold_shift_V": -0.802, "largest_force_left_eV_per_angstrom": 0.115, "dopants": {"La": {"effective_coordination_number": 5.25, "oxygen_bond_angstrom": 2.444, "share_of_its_oxygens_on_Si": 0.55, "share_of_its_oxygens_on_Hf": 0.64}, "Lu": {"effective_coordination_number": 4.92, "oxygen_bond_angstrom": 2.211, "share_of_its_oxygens_on_Si": 0.5, "share_of_its_oxygens_on_Hf": 0.58}}, "Si_O_Si_bridges": 41, "oxygens_on_one_Si": 14, "O_O_bonds": 0}, "structure_from_the_learned_potentials": {"cell_angstrom": [10.5, 10.5, 29.0], "elements": "O O O Si O Si O Si O O O Si Si O Si O Si O O Si O O O Si Si O O O Si Si O Si O Si O Si O Si O Si O O Si O Si O O O O Si O O O O O O O O O O Si O Si O Si O O O O O Si O O O O O Hf O Hf Hf Hf Hf O O O O Hf O O Hf O O Hf O O Hf O O Hf O O O Hf O O O O Hf O Hf Hf O O O Hf O Hf O Hf O Hf O O Hf O O O O O O O O O O Hf Hf O Hf O Hf O O Hf O O O Lu Lu La O O O Lu O O La O O Lu O O Lu Lu O", "tags": "00010110010111000001011011011100011010101001101101001010110000110101000111112111221121212222221222112111212122122211121211122221211211212212211211111111111111111111", "positions_angstrom": [[5.747, 2.725, 7.563], [1.735, 3.892, 5.594], [0.318, 4.396, 7.741], [6.485, 2.82, 9.003], [6.294, 5.914, 7.423], [4.569, 3.305, 11.416], [1.383, 3.766, 9.988], [0.259, 4.372, 6.114], [9.318, 0.576, 5.333], [1.116, 9.984, 13.686], [5.131, 6.697, 5.327], [0.006, 6.992, 11.241], [0.727, 5.021, 9.184], [1.26, 3.594, 12.67], [8.843, 1.992, 5.993], [10.344, 5.91, 5.71], [7.461, 5.685, 8.525], [9.013, 8.357, 5.973], [1.593, 8.544, 7.697], [6.806, 8.301, 10.416], [6.5, 4.325, 5.372], [5.733, 9.006, 9.445], [1.325, 6.729, 12.209], [5.953, 2.95, 5.974], [1.708, 7.836, 9.14], [5.94, 8.173, 11.841], [3.918, 0.04, 8.56], [8.454, 1.358, 11.918], [8.919, 4.491, 14.873], [4.269, 8.979, 8.853], [9.634, 3.344, 5.503], [9.035, 6.769, 6.175], [1.346, 0.962, 8.365], [2.185, 3.571, 11.363], [5.53, 3.338, 12.642], [6.416, 5.857, 5.794], [0.482, 8.137, 10.135], [2.049, 9.017, 6.214], [7.191, 1.469, 9.557], [10.226, 0.905, 8.396], [7.181, 6.791, 9.805], [4.352, 7.884, 7.666], [3.193, 3.701, 6.322], [1.812, 6.221, 8.938], [2.634, 9.596, 14.159], [0.735, 9.336, 5.357], [3.114, 8.344, 9.852], [3.494, 4.647, 11.401], [9.304, 1.963, 7.562], [5.428, 9.252, 13.058], [8.743, 6.346, 7.747], [9.842, 10.011, 7.669], [7.641, 5.462, 15.092], [4.4, 3.028, 5.409], [9.433, 7.518, 12.294], [3.531, 5.275, 6.804], [5.314, 3.27, 10.001], [3.235, 2.305, 11.369], [7.236, 1.981, 5.658], [2.794, 10.474, 6.322], [9.833, 9.723, 6.069], [7.792, 6.409, 5.219], [8.248, 0.626, 10.516], [7.906, 9.509, 10.549], [3.943, 6.858, 6.43], [9.755, 0.83, 9.912], [7.516, 4.09, 8.842], [10.163, 5.682, 10.256], [2.828, 7.73, 5.616], [3.059, 2.506, 7.445], [2.815, 0.906, 7.674], [6.004, 0.201, 12.982], [2.156, 8.108, 20.176], [3.258, 0.15, 15.216], [9.163, 7.715, 20.133], [0.749, 2.47, 17.959], [0.399, 5.41, 23.35], [3.602, 1.977, 17.401], [1.957, 4.026, 18.318], [0.402, 1.365, 19.648], [2.15, 8.074, 22.246], [7.398, 5.411, 23.35], [2.183, 5.022, 16.568], [7.356, 9.534, 19.157], [7.4, 6.663, 21.767], [5.25, 7.949, 20.04], [9.148, 8.074, 22.248], [5.742, 2.367, 20.15], [7.397, 3.939, 21.963], [5.646, 2.823, 22.252], [0.398, 9.189, 21.963], [9.147, 4.263, 23.778], [7.4, 0.158, 23.356], [7.396, 1.412, 21.775], [10.098, 0.28, 16.615], [0.398, 0.157, 23.357], [5.653, 9.511, 23.778], [2.148, 4.261, 23.78], [1.559, 4.406, 14.665], [2.124, 2.659, 20.128], [7.401, 9.192, 21.959], [3.895, 4.112, 18.99], [7.243, 7.571, 19.481], [7.341, 2.064, 18.021], [5.643, 1.455, 23.729], [10.333, 5.402, 14.774], [2.147, 6.703, 23.718], [0.51, 7.169, 19.534], [5.648, 6.706, 23.72], [3.897, 5.41, 23.348], [8.372, 1.396, 16.293], [3.895, 3.937, 21.96], [9.146, 9.509, 23.781], [9.15, 1.453, 23.729], [3.494, 6.818, 16.277], [9.164, 2.375, 20.169], [3.601, 9.052, 18.963], [2.146, 1.451, 23.731], [9.101, 9.165, 17.477], [5.646, 4.265, 23.774], [3.949, 1.832, 19.428], [4.896, 0.116, 18.828], [0.843, 5.284, 19.227], [2.146, 2.82, 22.255], [0.398, 6.662, 21.765], [3.899, 6.663, 21.765], [2.151, 9.508, 23.776], [6.358, 2.067, 15.583], [9.151, 6.704, 23.722], [9.514, 0.08, 19.104], [2.221, 0.171, 19.013], [0.398, 1.41, 21.773], [7.32, 10.143, 16.564], [1.131, 2.501, 15.044], [9.146, 2.822, 22.254], [4.439, 5.892, 19.777], [3.895, 1.412, 21.773], [5.651, 8.074, 22.246], [6.264, 5.668, 19.147], [3.9, 0.158, 23.356], [3.903, 9.19, 21.962], [0.28, 8.103, 17.842], [7.581, 1.047, 19.671], [0.398, 3.937, 21.963], [8.896, 3.52, 13.58], [3.962, 8.8, 17.038], [5.153, 0.382, 16.552], [0.061, 7.966, 14.064], [3.557, 6.792, 12.521], [5.604, 8.378, 14.395], [2.4, 8.049, 14.772], [8.781, 3.524, 16.208], [10.233, 1.788, 13.283], [3.729, 9.295, 12.909], [3.37, 6.749, 18.37], [6.518, 4.18, 17.063], [9.111, 8.309, 15.47], [8.73, 1.039, 14.418], [1.674, 1.056, 16.55], [5.294, 6.184, 16.296], [3.183, 5.555, 14.341], [7.127, 7.468, 15.577], [6.972, 1.998, 13.451], [7.816, 7.408, 17.619]]}, "structure_after_r2SCAN": {"cell_angstrom": [10.5, 10.5, 29.0], "elements": "O O O Si O Si O Si O O O Si Si O Si O Si O O Si O O O Si Si O O O Si Si O Si O Si O Si O Si O Si O O Si O Si O O O O Si O O O O O O O O O O Si O Si O Si O O O O O Si O O O O O Hf O Hf Hf Hf Hf O O O O Hf O O Hf O O Hf O O Hf O O Hf O O O Hf O O O O Hf O Hf Hf O O O Hf O Hf O Hf O Hf O O Hf O O O O O O O O O O Hf Hf O Hf O Hf O O Hf O O O Lu Lu La O O O Lu O O La O O Lu O O Lu Lu O", "tags": "00010110010111000001011011011100011010101001101101001010110000110101000111112111221121212222221222112111212122122211121211122221211211212212211211111111111111111111", "positions_angstrom": [[5.747, 2.725, 7.563], [1.735, 3.892, 5.594], [0.318, 4.396, 7.741], [6.515, 2.796, 8.991], [6.294, 5.914, 7.423], [4.531, 3.013, 11.391], [1.362, 3.691, 9.959], [0.259, 4.372, 6.114], [9.318, 0.576, 5.333], [1.124, 9.556, 13.809], [5.131, 6.697, 5.327], [-0.005, 6.884, 11.205], [0.734, 4.976, 9.186], [1.249, 3.207, 12.62], [8.843, 1.992, 5.993], [10.344, 5.91, 5.71], [7.461, 5.685, 8.525], [9.013, 8.357, 5.973], [1.593, 8.544, 7.697], [6.784, 8.219, 10.41], [6.5, 4.325, 5.372], [5.678, 8.962, 9.509], [1.309, 6.526, 12.14], [5.953, 2.95, 5.974], [1.689, 7.808, 9.139], [5.975, 7.943, 11.828], [3.918, 0.04, 8.56], [8.304, 1.175, 11.884], [8.918, 4.0, 14.957], [4.237, 8.97, 8.868], [9.634, 3.344, 5.503], [9.035, 6.769, 6.175], [1.346, 0.962, 8.365], [2.15, 3.306, 11.3], [5.389, 2.916, 12.689], [6.416, 5.857, 5.794], [0.451, 8.069, 10.134], [2.049, 9.017, 6.214], [7.206, 1.4, 9.452], [10.226, 0.905, 8.396], [7.18, 6.74, 9.787], [4.352, 7.884, 7.666], [3.193, 3.701, 6.322], [1.812, 6.187, 8.948], [2.652, 9.122, 14.178], [0.735, 9.336, 5.357], [3.074, 8.339, 9.841], [3.466, 4.356, 11.44], [9.304, 1.963, 7.562], [5.42, 8.923, 13.072], [8.743, 6.346, 7.747], [9.842, 10.011, 7.669], [7.65, 4.97, 15.188], [4.4, 3.028, 5.409], [9.422, 7.361, 12.28], [3.531, 5.275, 6.804], [5.38, 3.19, 10.05], [3.197, 2.043, 11.157], [7.236, 1.981, 5.658], [2.794, 10.474, 6.322], [9.833, 9.723, 6.069], [7.792, 6.409, 5.219], [8.206, 0.528, 10.442], [7.908, 9.408, 10.463], [3.943, 6.858, 6.43], [9.742, 0.803, 9.914], [7.516, 4.09, 8.842], [10.122, 5.606, 10.206], [2.828, 7.73, 5.616], [3.059, 2.506, 7.445], [2.815, 0.906, 7.674], [5.943, -0.115, 12.99], [2.197, 7.223, 20.231], [3.288, -0.356, 15.247], [9.171, 6.901, 20.189], [0.763, 1.682, 17.993], [0.419, 4.561, 23.417], [3.444, 1.285, 17.522], [2.059, 3.198, 18.309], [0.47, 0.582, 19.706], [2.17, 7.225, 22.312], [7.418, 4.562, 23.417], [2.287, 4.266, 16.571], [7.386, 8.871, 19.263], [7.419, 5.814, 21.833], [5.255, 7.215, 20.103], [9.168, 7.225, 22.315], [5.771, 1.527, 20.207], [7.416, 3.09, 22.029], [5.665, 1.974, 22.319], [0.417, 8.34, 22.029], [9.167, 3.414, 23.844], [7.42, -0.691, 23.423], [7.416, 0.563, 21.841], [10.054, -0.386, 16.534], [0.418, -0.692, 23.423], [5.673, 8.662, 23.844], [2.168, 3.411, 23.847], [1.561, 3.884, 14.69], [2.128, 1.921, 20.181], [7.421, 8.342, 22.026], [3.946, 3.38, 19.08], [7.259, 6.914, 19.523], [7.408, 1.433, 18.054], [5.663, 0.606, 23.795], [10.354, 4.869, 14.874], [2.166, 5.854, 23.785], [0.522, 6.346, 19.594], [5.668, 5.856, 23.787], [3.917, 4.561, 23.415], [8.302, 0.719, 16.291], [3.915, 3.088, 22.027], [9.166, 8.66, 23.847], [9.17, 0.604, 23.795], [3.476, 6.203, 16.296], [9.208, 1.586, 20.249], [3.6, 8.29, 19.027], [2.166, 0.601, 23.798], [9.179, 8.476, 17.506], [5.666, 3.416, 23.841], [3.935, 1.017, 19.53], [4.878, -0.637, 18.799], [0.913, 4.508, 19.141], [2.166, 1.971, 22.322], [0.418, 5.813, 21.832], [3.918, 5.814, 21.832], [2.171, 8.659, 23.842], [6.293, 1.476, 15.663], [9.17, 5.854, 23.789], [9.576, -0.625, 19.042], [2.293, -0.615, 19.365], [0.418, 0.561, 21.84], [7.273, 9.478, 16.572], [1.05, 1.974, 14.95], [9.166, 1.973, 22.321], [4.45, 5.17, 19.804], [3.915, 0.562, 21.84], [5.671, 7.225, 22.313], [6.276, 4.995, 19.134], [3.92, -0.692, 23.422], [3.923, 8.341, 22.028], [0.305, 7.389, 17.94], [7.603, 0.378, 19.708], [0.418, 3.088, 22.03], [8.841, 3.133, 13.596], [3.843, 8.157, 17.054], [5.083, -0.266, 16.605], [0.071, 7.555, 14.067], [3.532, 6.452, 12.596], [5.604, 8.024, 14.394], [2.43, 7.562, 14.724], [8.762, 2.936, 16.212], [10.117, 1.448, 13.197], [3.718, 8.921, 12.903], [3.444, 6.046, 18.37], [6.576, 3.58, 17.126], [9.125, 7.693, 15.508], [8.681, 0.6, 14.374], [1.528, 0.494, 16.356], [5.287, 5.669, 16.24], [3.109, 5.113, 14.338], [7.072, 6.995, 15.627], [6.882, 1.653, 13.532], [7.803, 6.81, 17.649]]}, "run_times": ["melt and quench of 2 cells with the learned potential PET-MAD, 64 runs (164 atoms): 2,063 to 4,478 s each on 4 vCPUs (AMD EPYC, Intel Xeon).", "r²SCAN relaxation, 128 runs (164 atoms): 134 to 1,118 s each on 16 vCPUs (AMD EPYC, Intel Xeon).", "HSE06 single point, 4 runs (164 atoms): 460 to 933 s each on 16 vCPUs (AMD EPYC, Intel Xeon)."]}